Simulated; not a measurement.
{"formula": "Sr3Cu2O5", "space_group": "Immm", "property": "vacancy", "of": {"defect": "Cu vacancy", "charge": 0}, "method": {"name": "r²SCAN supercell, relaxed in a fixed cell", "program": "dft", "known_error": "In 25 pure metals the vacancy's energy was 0.3 eV from the measured one on average and up to 1.1 eV off, and five vacancies other than O's in compounds with a gap were 0.2 to 1.1 eV too low; no alloy or metallic compound was checked, and of magnetic compounds only two oxides, whose O vacancies were 0.3 and 0.9 eV too high."}, "notes": ["It is in an antiferromagnetic supercell of 80 atoms that repeats every 10.5 Å.", "In the compound the chemical potential of Cu is at most its element's, and wherever it is lower, the vacancy costs less by as much.", "Only the neutral defect was calculated, though in a crystal with a gap a charged one may cost less.", "The remaining notes are on the crystal's structure and ground state.", "r²SCAN can choose the wrong magnetic order, or give one to a crystal that really has none."], "caution": "The crystal's structure or ground state is in some doubt; see the notes after the results.", "values": {"formation_energy_with_its_atom_put_in_its_element_eV": 1.77, "the_same_with_no_atom_moved_eV": 3.23, "element_as": "fcc Cu (space group Fm-3m)", "change_of_net_moment_muB": 1.0}, "structure": {"cell": {"a": 3.483, "b": 3.917, "c": 20.451}, "sites": [["Sr", "2a", 0, 0, 0], ["Sr", "4i", 0, 0, 0.186], ["Cu", "4i", 0, 0, 0.4043], ["O", "2c", 0.5, 0.5, 0], ["O", "4i", 0, 0, 0.3091], ["O", "4j", 0.5, 0, 0.0954]], "relaxed_in": "r²SCAN", "starting_structure": "a calculated one, made by putting other elements into a structure from the Materials Project or the Crystallography Open Database and relaxing it with the learned potential PET-OMat"}, "ground_state": {"method": "r²SCAN", "program": "dft", "energy_above_hull_meV_per_atom": 3, "magnetic_order": "antiferromagnetic"}, "notes_on_the_results": {"notes": ["Relaxing moves the nearest atoms: 4 O by 0.23 Å outwards on average.", "The crystal's gap in r²SCAN is 0.94 eV, and the vacancy leaves 3.0 empty states in it, about 0.5 eV above the valence band. Further empty levels lie down to about 0.2 eV under the conduction band.", "A learned potential (PET-OMat) gave DFT its first guess, and found no other low minimum by pushing the atoms around this vacancy. Three further starting structures for DFT had a new bond between two of the vacancy's anions. Those gave no clearly lower form. Also relaxed: the same site from a starting structure with bonded anions, 1.52 eV higher (its largest move is O's 1.55 Å and its shortest new contact is O–O at 1.49 Å); the same site from a starting structure with bonded anions, 2.57 eV higher (its largest move is O's 2.85 Å, its shortest new contact is O–O at 1.43 Å and its highest filled level lies about 0.3 eV above the valence band).", "The remaining notes are on the crystal's structure and ground state.", "Without a U, the gap in r²SCAN of a compound with moments on an open d shell can be several times too narrow."]}, "run_times": {"this_property": ["The learned potential PET-OMat, relaxations of a supercell with a vacancy (79 atoms, 1 defect position): 32 s on 16 vCPUs (Intel Xeon).", "r²SCAN relaxation in a fixed cell, 5 runs (12 k-points, spin-polarised): from 2.1 min (80 atoms, 5 steps) to 5.8 min (79 atoms, 10 steps) on 16 vCPUs (AMD EPYC), summing to 19 min.", "r²SCAN single point, 4 runs (spin-polarised): from 11 s (20 atoms, 48 k-points) to 4.1 min (79 atoms, 36 k-points) on 16 vCPUs (AMD EPYC), summing to 7.1 min.", "Together these used 7.2 vCPU-hours.", "Its runs, timed or not, include those on the perfect crystal, but not any shared ones behind its element's energy."]}}